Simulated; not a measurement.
{"formula": "Li4SmEr3Se8", "space_group": "R-3m", "property": "relaxed structure and formation energy", "method": {"name": "r²SCAN", "program": "our DFT code", "known_error": "On compounds of trivalent lanthanides with 4f in the core in our tests, it missed measured volumes by 1.5% and five formation enthalpies by 0.1 eV per atom on average. Its competing phases and elements may have used any of our builds. Put on one zero, their energies agreed within 0.13 meV per atom in nine of ten, but about one magnetic run in fifty ended in another state."}, "notes": ["A learned potential took the relaxation's first steps, and DFT finished it. No distortion of lower symmetry was looked for, except any that an order of spins or orbitals brings, so the crystal may be unstable against one.", "The hull is built from a list of measured and predicted phases of these elements, in the same method. Most of those were relaxed by a learned potential and then loosely by DFT, which in a few left the potential's cell as it was.", "A label such as Li1 counts that element's sites, in the structure's order.", "The formation energy is relative to bcc Li, rhombohedral Sm, hcp Er (taken without spin, though weak 5d moments would lower that metal by about 20 meV per atom in r²SCAN with 4f frozen) and trigonal Se.", "Our list of phases has no other structure of this formula, so none was compared.", "Sm and Er are calculated as trivalent, with their 4f electrons held in the core, so those moments and levels are left out. Their PAW files are pslibrary's, regenerated with an added f projector that was set by agreement with VASP.", "Holding 4f in the core leaves false steps in formation energy from one lanthanide to the next. The energy above the hull mostly cancels these steps. A frozen 4f shell overstates the lanthanides' contraction. In our r²SCAN tests against measured cells, insulators' volumes were typically 2% too large with Pr or Nd and 1 to 2% too small with Dy to Tm, against 0.5% too large with Y, La or Lu. Sm's empty 4f level may really lie below the conduction band, and narrow the gap.", "The gap in r²SCAN is typically 20 to 30% too narrow, by our tests."], "caution": "Some of these results are doubtful; see the notes after them.", "values": {"formation_energy_eV_per_atom": -1.954, "energy_above_hull_meV_per_atom": 3, "band_gap_eV": 1.96, "density_g_per_cm3": 5.91, "volume_Å3_per_atom": 23.04, "magnetic_order_without_4f_moments": "none", "dimensions_of_bonding": 3, "is_polar": false, "nearest_neighbours_Å": {"Li–Se": 2.8, "Er–Se": 2.83, "Sm–Se": 2.89}, "neighbours": {"Li1": "6 Se at 2.80 Å [LiSe₆ octahedron]", "Li2": "6 Se (2 at 2.85 and 4 at 2.86 Å) [LiSe₆ octahedron]", "Sm": "6 Se at 2.89 Å [SmSe₆ octahedron]", "Er": "6 Se (4 at 2.83 and 2 at 2.84 Å) [ErSe₆ octahedron]", "Se1": "3 Er at 2.84 Å and 3 Li at 2.85 Å", "Se2": "3 Li (1 at 2.80 and 2 at 2.86 Å), 2 Er at 2.83 Å and 1 Sm at 2.89 Å"}, "shortest_distances_of_other_pairs_Å": {"Li–Sm": 4.0, "Li–Er": 4.0}, "lowest_mixture_of_other_formulas": [{"formula": "LiErSe2", "space_group": "R-3m", "share_of_atoms": 0.75, "formation_energy_eV_per_atom": -1.961, "structure_is_from": "the Materials Project"}, {"formula": "LiSmSe2", "space_group": "R-3m", "share_of_atoms": 0.25, "formation_energy_eV_per_atom": -1.942, "structure_is_by_analogy": true}], "energy_above_that_mixture_meV_per_atom": 3}, "structure": {"cell": {"a": 8.101, "c": 19.458}, "sites": [["Li", "3a", 0, 0, 0], ["Li", "9e", 0.5, 0, 0], ["Sm", "3b", 0, 0, 0.5], ["Er", "9d", 0.5, 0, 0.5], ["Se", "6c", 0, 0, 0.2495], ["Se", "18h", 0.1633, 0.8367, 0.0828]], "relaxed_in": "r²SCAN", "before_relaxation": {"source": "a calculated one from the Alexandria database", "space_group": "R-3m", "cell": {"a": 8.135, "c": 19.492}, "sites": [["Li", "3a", 0, 0, 0], ["Li", "9e", 0.5, 0, 0], ["Sm", "3b", 0, 0, 0.5], ["Er", "9d", 0.5, 0, 0.5], ["Se", "6c", 0, 0, 0.2502], ["Se", "18h", 0.1634, 0.8366, 0.0821]]}}, "notes_on_the_results": {"notes": ["Through its 6 Se, Li1 shares edges with 6 Li and 6 Er, and corners with 6 Sm. Through its 6 Se, Li2 shares edges with 6 Li, 2 Sm and 4 Er, and corners with 6 Er. Through its 6 Se, Sm shares edges with 6 Li and 6 Er, and corners with 6 Li. Through its 6 Se, Er shares edges with 6 Li, 2 Sm and 4 Er, and corners with 6 Li.", "No moments survive from a start with parallel spins.", "Whether the band gap is direct is left open, since the calculated cell is nearly 4 copies of a smaller one, whose bands it folds together."]}, "run_times": {"relaxation_and_ground_state": ["The learned potential PET-OMat, first guess at the structure, which DFT may not use (16 atoms): 11 s on 4 vCPUs (AMD EPYC).", "Our DFT code, r²SCAN single point, 2 runs (16 atoms): 17 s (5×5×5 k-mesh) and 23 s (3×3×3 k-mesh, spin-polarised) on 4 vCPUs (Intel Xeon).", "Our DFT code, r²SCAN relaxation (16 atoms, 3×3×3 k-mesh, 6 steps): 20 s on 4 vCPUs (Intel Xeon).", "Our DFT code, r²SCAN single point with band energies (16 atoms, 3×3×3 k-mesh, bands at 42 k-points): 9 s on 16 vCPUs (Intel Xeon).", "Our DFT code, r²SCAN single point with band energies, 3 runs (16 atoms, 3×3×3 k-mesh): from 10 s (bands at 3 k-points) to 16 s (bands at 15 k-points) on 4 vCPUs (Intel Xeon), summing to 41 s.", "Together these used 9.9 vCPU-minutes."]}}